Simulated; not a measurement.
{"formula": "Gd2W2O9", "space_group": "P2_1/c", "property": "phonon spectrum", "method": {"name": "harmonic phonons by finite displacements in r²SCAN", "program": "The DFT code for the forces and phonopy 4.13 for the interpolation, with our own scripts for the force constants and sums", "known_error": "In our tests of r²SCAN on magnetic insulators, mostly with a U, the highest optical frequency at Γ, without any longitudinal shift, was typically 1% from the measured one and at worst 35% (17 crystals), and the entropy, which lacks the spins' part, up to 22% too low (4)."}, "notes": ["The force constants are from frozen waves at 8 distinct wavevectors, on a superlattice that is at least 15 Å across.", "The LO–TO splitting is from Born charges and ε∞ found by perturbation theory with PBEsol+U, on the crystal as relaxed in PBEsol+U, with a U of 6.2 eV on W, so the longitudinal modes and the highest frequency are less sure than the rest.", "The sums over the modes are given whether or not the crystal survives to each temperature, and leave out anharmonicity, thermal expansion and the spins' part.", "An instability between the calculated wavevectors could be missed, as could a weak one to a uniform strain.", "The Debye temperature is that of a Debye spectrum with the same mean frequency, and can lie far from the usual one, which rests on the sound waves.", "The dispersion's lines are in the reciprocal axes of the conventional cell, and run from Γ up to the wave that doubles the primitive cell. A point with * is interpolated, which is least sure for the lowest branches, and can make a real mode imaginary. At ζ = 0 the longitudinal modes have their shift for that direction. Only the lowest and the highest modes are listed, and … stands for the rest.", "Wavevectors q are in the reciprocal axes of the conventional cell.", "The values leave out spin–orbit coupling.", "The remaining notes are on the crystal's structure and ground state.", "In a wide-gap oxide of Ti, V, Nb, Ta, Mo or W, the gap in r²SCAN is typically 0 to 15% below the measured edge of absorption, by our tests.", "r²SCAN can choose the wrong magnetic order, or give one to a crystal that really has none."], "caution": "The crystal's structure or ground state is in some doubt; see the notes after the results.", "structure": {"cell": {"a": 7.579, "b": 9.726, "c": 9.19, "beta": 107.8}, "sites": [["Gd", "4e", 0.2107, 0.0474, 0.43], ["Gd", "4e", 0.2723, 0.0574, 0.8429], ["W", "4e", 0.0765, 0.7231, 0.4633], ["W", "4e", 0.4336, 0.7551, 0.7657], ["O", "4e", 0.0037, 0.0933, 0.1806], ["O", "4e", 0.0538, 0.1047, 0.6075], ["O", "4e", 0.0919, 0.2062, 0.931], ["O", "4e", 0.2366, 0.6341, 0.1439], ["O", "4e", 0.2455, 0.6848, 0.8643], ["O", "4e", 0.273, 0.6208, 0.5801], ["O", "4e", 0.3955, 0.2136, 0.3362], ["O", "4e", 0.4433, 0.0927, 0.6553], ["O", "4e", 0.489, 0.1153, 0.0909]], "relaxed_in": "r²SCAN", "starting_structure": "a calculated one from the Materials Project"}, "values": {"has_imaginary_modes": false, "highest_frequency_cm-1": 908, "optical_frequencies_at_gamma_cm-1": [48, 66, 68, 72, 72, 73, 73, 81, 84, 86, 90, 94, 97, 99, 100, 100, 109, 110, 113, 116, 117, 118, 120, 122, 130, 135, 139, 140, 142, 142, 143, 151, 154, 156, 158, 158, 161, 170, 170, 172, 182, 187, 189, 189, 190, 199, 200, 210, 213, 213, 215, 224, 227, 230, 231, 236, 242, 250, 252, 256, 256, 258, 270, 272, 276, 278, 286, 286, 289, 291, 296, 298, 303, 305, 307, 321, 323, 325, 328, 330, 336, 343, 349, 350, 354, 360, 362, 372, 374, 377, 379, 379, 380, 383, 390, 394, 397, 397, 414, 414, 416, 427, 428, 433, 433, 440, 456, 457, 461, 487, 489, 492, 507, 507, 511, 519, 521, 567, 570, 574, 580, 599, 610, 620, 641, 643, 647, 648, 675, 678, 690, 700, 705, 717, 721, 722, 726, 745, 750, 750, 782, 790, 791, 811, 811, 876, 880, 883, 883, 887, 890, 892, 908], "frequencies_at_zone_boundary_cm-1": {"q = (0, 1/2, 0)": [29, 29, 46, 46, 64, 64, 77, 77, 82, 82, 83, 83, 87, 87, 94, 94, 97, 97, 105, 105, 111, 111, 114, 114, 118, 118, 124, 124, 134, 134, 136, 136, 147, 147, 152, 152, 157, 157, 166, 166, 166, 166, 186, 186, 191, 191, 195, 195, 200, 200, 214, 214, 215, 215, 223, 223, 234, 234, 241, 241, 253, 253, 255, 255, 265, 265, 275, 275, 276, 276, 286, 286, 296, 296, 300, 300, 312, 312, 320, 320, 327, 327, 330, 330, 347, 347, 355, 355, 363, 363, 369, 369, 380, 380, 381, 381, 389, 389, 397, 397, 412, 412, 415, 415, 429, 429, 432, 432, 456, 456, 467, 467, 487, 487, 497, 497, 516, 516, 523, 523, 578, 578, 584, 584, 600, 600, 634, 634, 650, 650, 671, 671, 682, 682, 703, 703, 716, 716, 725, 725, 752, 752, 774, 774, 799, 799, 813, 813, 882, 882, 883, 883, 892, 892, 905, 905], "q = (0, 0, 1/2)": [36, 36, 57, 57, 71, 71, 74, 74, 86, 86, 93, 93, 95, 95, 96, 96, 97, 97, 106, 106, 110, 110, 115, 115, 120, 120, 126, 126, 130, 130, 137, 137, 142, 142, 149, 149, 151, 151, 162, 162, 167, 167, 175, 175, 186, 186, 194, 194, 195, 195, 200, 200, 225, 225, 230, 230, 245, 245, 248, 248, 262, 262, 266, 266, 271, 271, 276, 276, 282, 282, 286, 286, 293, 293, 306, 306, 310, 310, 316, 316, 323, 323, 331, 331, 340, 340, 356, 356, 358, 358, 371, 371, 375, 375, 383, 383, 385, 385, 404, 404, 416, 416, 418, 418, 426, 426, 439, 439, 453, 453, 455, 455, 487, 487, 498, 498, 513, 513, 522, 522, 572, 572, 589, 589, 616, 616, 636, 636, 647, 647, 666, 666, 691, 691, 705, 705, 720, 720, 730, 730, 744, 744, 760, 760, 810, 810, 831, 831, 880, 880, 882, 882, 893, 893, 899, 899], "q = (1/2, 0, 1/2)": [52, 52, 62, 62, 68, 68, 72, 72, 76, 76, 80, 80, 87, 87, 91, 91, 96, 96, 102, 102, 105, 105, 119, 119, 127, 127, 127, 127, 135, 135, 142, 142, 148, 148, 155, 155, 159, 159, 161, 161, 168, 168, 176, 176, 185, 185, 193, 193, 201, 201, 205, 205, 231, 231, 239, 239, 240, 240, 251, 251, 256, 256, 262, 262, 268, 268, 275, 275, 281, 281, 291, 291, 296, 296, 302, 302, 308, 308, 318, 318, 321, 321, 331, 331, 339, 339, 358, 358, 364, 364, 374, 374, 378, 378, 389, 389, 403, 403, 404, 404, 413, 413, 421, 421, 425, 425, 436, 436, 446, 446, 450, 450, 480, 480, 505, 505, 507, 507, 517, 517, 564, 564, 586, 586, 595, 595, 630, 630, 638, 638, 682, 682, 691, 691, 702, 702, 723, 723, 734, 734, 756, 756, 778, 778, 785, 785, 844, 844, 880, 880, 881, 881, 889, 889, 897, 897], "q = (1/2, 1/2, 0)": [53, 53, 63, 63, 73, 73, 81, 81, 83, 83, 86, 86, 96, 96, 96, 96, 98, 98, 102, 102, 110, 110, 116, 116, 118, 118, 126, 126, 139, 139, 143, 143, 144, 144, 151, 151, 155, 155, 159, 159, 165, 165, 176, 176, 188, 188, 195, 195, 199, 199, 220, 220, 222, 222, 223, 223, 236, 236, 243, 243, 245, 245, 264, 264, 269, 269, 274, 274, 282, 282, 285, 285, 294, 294, 299, 299, 306, 306, 318, 318, 323, 323, 344, 344, 351, 351, 359, 359, 361, 361, 377, 377, 386, 386, 390, 390, 396, 396, 399, 399, 403, 403, 416, 416, 430, 430, 432, 432, 444, 444, 463, 463, 484, 484, 499, 499, 507, 507, 520, 520, 566, 566, 578, 578, 602, 602, 627, 627, 662, 662, 673, 673, 689, 689, 703, 703, 712, 712, 747, 747, 758, 758, 776, 776, 793, 793, 826, 826, 878, 878, 885, 885, 892, 892, 897, 897], "q = (0, 1/2, 1/2)": [55, 55, 59, 59, 74, 74, 74, 74, 86, 86, 87, 87, 95, 95, 95, 95, 104, 104, 108, 108, 110, 110, 114, 114, 120, 120, 122, 122, 128, 128, 134, 134, 143, 143, 144, 144, 151, 151, 162, 162, 170, 170, 174, 174, 186, 186, 192, 192, 195, 195, 198, 198, 224, 224, 234, 234, 248, 248, 254, 254, 255, 255, 265, 265, 274, 274, 276, 276, 280, 280, 282, 282, 301, 301, 306, 306, 307, 307, 317, 317, 321, 321, 325, 325, 343, 343, 348, 348, 362, 362, 365, 365, 372, 372, 381, 381, 395, 395, 401, 401, 415, 415, 420, 420, 434, 434, 439, 439, 452, 452, 454, 454, 489, 489, 495, 495, 518, 518, 518, 518, 580, 580, 584, 584, 612, 612, 631, 631, 659, 659, 664, 664, 697, 697, 697, 697, 719, 719, 726, 726, 743, 743, 761, 761, 810, 810, 825, 825, 881, 881, 882, 882, 893, 893, 900, 900], "q = (1/2, 1/2, 1/2)": [57, 57, 57, 57, 60, 60, 68, 68, 76, 76, 83, 83, 93, 93, 94, 94, 98, 98, 106, 106, 107, 107, 114, 114, 126, 126, 126, 126, 137, 137, 144, 144, 146, 146, 155, 155, 157, 157, 160, 160, 168, 168, 174, 174, 188, 188, 190, 190, 201, 201, 204, 204, 235, 235, 236, 236, 243, 243, 248, 248, 258, 258, 262, 262, 272, 272, 273, 273, 280, 280, 288, 288, 291, 291, 298, 298, 309, 309, 314, 314, 321, 321, 329, 329, 348, 348, 353, 353, 361, 361, 365, 365, 392, 392, 395, 395, 396, 396, 403, 403, 413, 413, 414, 414, 428, 428, 441, 441, 447, 447, 454, 454, 481, 481, 494, 494, 509, 509, 519, 519, 567, 567, 577, 577, 609, 609, 626, 626, 647, 647, 676, 676, 697, 697, 700, 700, 718, 718, 729, 729, 756, 756, 781, 781, 785, 785, 839, 839, 877, 877, 887, 887, 888, 888, 897, 897], "q = (1/2, 0, 0)": [58, 63, 69, 69, 70, 71, 76, 81, 82, 82, 84, 85, 90, 92, 94, 96, 97, 97, 102, 106, 110, 110, 113, 113, 117, 118, 120, 131, 134, 135, 141, 144, 149, 149, 152, 154, 156, 158, 159, 161, 165, 169, 171, 179, 185, 191, 192, 193, 199, 204, 218, 219, 221, 222, 223, 227, 231, 236, 241, 243, 244, 247, 263, 267, 268, 271, 274, 279, 282, 286, 286, 287, 290, 295, 297, 306, 308, 312, 320, 321, 323, 328, 330, 346, 347, 351, 353, 362, 362, 370, 376, 377, 379, 383, 392, 392, 396, 397, 400, 401, 404, 408, 409, 421, 424, 430, 431, 435, 437, 444, 460, 464, 477, 489, 490, 506, 506, 508, 520, 527, 566, 568, 582, 584, 596, 603, 619, 629, 649, 649, 674, 678, 693, 695, 696, 703, 717, 722, 738, 748, 757, 766, 772, 788, 794, 797, 818, 833, 877, 878, 880, 883, 892, 893, 893, 902]}, "dispersion_cm-1": {"(ζ, 0, 0)": {"ζ = 0": [0, 0, 0, 48, 66, 68, 72, 73, 73, 73, 81, 84, 86, 90, 94, 97, 99, "…", 887, 889, 891, 892, 908], "ζ = 1/4*": [33, 38, 55, 60, 69, 70, 72, 75, 78, 79, 82, 86, 90, 90, 93, "…", 884, 891, 892, 892, 906], "ζ = 1/2": [58, 63, 69, 69, 70, 71, 76, 81, 82, 82, 84, 85, 90, 92, 94, 96, "…", 883, 892, 893, 893, 902]}, "(0, ζ, 0)": {"ζ = 0": [0, 0, 0, 48, 66, 68, 72, 73, 73, 73, 81, 84, 86, 90, 94, 97, 99, "…", 887, 890, 892, 900, 908], "ζ = 1/4*": [15, 25, 40, 44, 62, 66, 66, 75, 77, 78, 81, 86, 90, 90, 93, 96, "…", 888, 889, 893, 902, 908], "ζ = 1/2": [29, 29, 46, 46, 64, 64, 77, 77, 82, 82, 83, 83, 87, 87, 94, 94, 97, 97, 105, 105, 111, 111, 114, 114, 118, 118, 124, 124, 134, 134, "…", 813, 813, 882, 882, 883, 883, 892, 892, 905, 905]}, "(0, 0, ζ)": {"ζ = 0": [0, 0, 0, 48, 66, 68, 72, 73, 73, 73, 81, 84, 86, 90, 94, 97, 99, "…", 887, 890, 892, 897, 908], "ζ = 1/4*": [17, 30, 44, 59, 61, 71, 72, 75, 77, 80, 84, 85, 87, 93, 95, "…", 884, 890, 893, 898, 905], "ζ = 1/2": [36, 36, 57, 57, 71, 71, 74, 74, 85, 85, 93, 93, 95, 95, 96, 96, 97, 97, 106, 106, 110, 110, 115, 115, 120, 120, 126, 126, 130, 130, "…", 831, 831, 880, 880, 883, 883, 893, 893, 899, 899]}}, "density_of_states": {"bin_width_cm-1": 50, "percent_of_modes": [1, 10, 11, 10, 7, 9, 7, 8, 7, 4, 3, 3, 3, 3, 4, 3, 2, 5, 0]}, "mean_frequency_cm-1": 367, "mean_frequency_by_element_cm-1": {"Gd": 123, "W": 199, "O": 458}, "debye_temperature_of_the_mean_frequency_K": 704, "widest_gap_cm-1": 32, "branch_groups": [{"branches": 120, "range_cm-1": [0, 530], "kinetic_energy_percent": {"O": 61, "Gd": 20, "W": 19}}, {"branches": 28, "range_cm-1": [562, 848], "kinetic_energy_percent": {"O": 95}}, {"branches": 8, "range_cm-1": [876, 908], "kinetic_energy_percent": {"O": 98}}], "zero_point_energy_meV_per_atom": 68.2, "vibrational_free_energy_meV_per_atom": {"50 K": 68, "100 K": 66, "200 K": 56, "298 K": 38, "600 K": -51, "1000 K": -225}, "vibrational_entropy_J_per_K_mol_atoms": {"50 K": 1.7, "100 K": 5.7, "200 K": 13.8, "298 K": 20.6, "600 K": 35.4, "1000 K": 47.5}, "isochoric_heat_capacity_J_per_K_mol_atoms": {"50 K": 3.5, "100 K": 8.4, "200 K": 15.1, "298 K": 18.8, "600 K": 22.9, "1000 K": 24.2}, "isochoric_specific_heat_at_298_K_J_per_g_K": 0.296, "mean_on_site_force_constant_N_per_m": {"Gd": 179, "W": 739, "O": 243}, "rms_displacement_along_one_axis_at_298_K_Å": {"Gd": 0.074, "W": 0.06, "O": 0.082}, "rms_displacement_along_one_axis_at_0_K_Å": {"Gd": 0.032, "W": 0.027, "O": 0.055}, "rms_displacement_by_axis_at_298_K_Å": {"Gd": {"a": 0.075, "b": 0.074, "c": 0.076}, "W": {"a": 0.056, "b": 0.061, "c": 0.063}, "O": {"a": 0.081, "b": 0.081, "c": 0.085}}}, "measured": ["Measured: standard entropy 361 J/(mol K) (298 K)."], "ground_state": {"method": "r²SCAN", "program": "dft", "energy_above_hull_meV_per_atom": 0, "magnetic_order": "antiferromagnetic", "kind_of_order_is_decided_in_this_method": false}, "notes_on_the_results": {"notes": ["The optical frequencies at Γ are without the shift of the longitudinal modes, which takes none above the highest.", "The zone's boundary is listed only where a wave doubles the cell. The softest mode there has 44% of its kinetic energy on W, 40% on Gd and 16% on O, and moves the atoms mostly along c.", "The forces are those of its calculated antiferromagnetic order at 0 K.", "The remaining notes are on the crystal's structure and ground state.", "Learned potentials relaxed some other structures of this formula and put them higher, and DFT didn't calculate them, so one may still be lower.", "The magnetic order is undecided, since the lowest states are too close to rank with confidence."]}, "run_times": {"this_property": ["r²SCAN single point, 354 runs (spin-polarised): from 46 s (52 atoms, 32 k-points) to 14 min (104 atoms, 16 k-points) on 16 vCPUs, summing to 25 h.", "PBEsol+U single point, 2 runs (52 atoms, spin-polarised): 26 s (20 k-points) and 98 s (72 k-points) on 16 vCPUs (AMD EPYC).", "PBEsol+U relaxation (52 atoms, 20 k-points, spin-polarised, 7 steps): 71 s on 16 vCPUs (AMD EPYC).", "PBEsol+U single point with band energies, 3 runs (52 atoms, 72 k-points, spin-polarised): from 1.8 min (bands at 15 k-points) to 2.8 min (bands at 96 k-points) on 16 vCPUs (AMD EPYC), summing to 6.5 min.", "PBEsol+U DFPT permittivity and Born charges with their ground state (52 atoms, 20 k-points, 72-point k-mesh for the field's response in a reduced basis, spin-polarised): 19 min on 32 vCPUs (AMD EPYC).", "phonopy, phonon spectrum and thermal properties from given force constants (52 atoms): 25 s on 4 vCPUs (AMD EPYC).", "phonopy, phonon density of states from given force constants (52 atoms): 8 s on 4 vCPUs (AMD EPYC).", "phonopy, phonon dispersion from given force constants (52 atoms): 4 s on 4 vCPUs (AMD EPYC).", "Together these used 409 vCPU-hours."]}}